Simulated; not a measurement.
{"formula": "K2BC3N3", "space_group": "Fdd2", "property": "spin–orbit splittings at the band edges", "method": {"name": "r²SCAN with spin–orbit coupling", "program": "dft", "known_error": "In our tests on 11 semiconductors with no atom heavier than tellurium, r²SCAN's split-off energies were typically 5% under the measured ones (in Carrier and Wei, arXiv:cond-mat/0403409), while its gaps are usually too narrow, and its spin splittings have had only one test against measurement (Sakano et al., arXiv:1205.3005)."}, "notes": ["The bands, and so the gap, were made self-consistent with spin–orbit coupling, with no atom moved.", "Coordinates of k are in the reciprocal axes of the conventional cell.", "The remaining notes are on the crystal's structure and ground state.", "The gap in r²SCAN is typically 20 to 30% too narrow, by our tests."], "values": {"r²SCAN_gap_without_the_coupling_eV": 2.74, "r²SCAN_gap_with_the_coupling_eV": 2.74, "valence_top_at": "near k = (0, 0, 0.17)", "conduction_bottom_at": "near k = (0, 0.17, 0)", "valence_spin_splitting_meV": 0, "valence_spin_splitting_coefficient_α_eV_Å": "under 0.05", "conduction_spin_splitting_meV": 0, "conduction_spin_splitting_coefficient_α_eV_Å": "under 0.05"}, "structure": {"cell": {"a": 10.708, "b": 13.32, "c": 8.961}, "sites": [["K", "16b", 0.0854, 0.2055, 0], ["B", "8a", 0, 0, 0.2913], ["C", "8a", 0, 0, 0.124], ["C", "16b", 0.1008, 0.4441, 0.8738], ["N", "8a", 0, 0, 0.9925], ["N", "16b", 0.0675, 0.1521, 0.6853]], "relaxed_in": "r²SCAN", "starting_structure": "a calculated one from the Materials Project"}, "ground_state": {"method": "r²SCAN", "program": "dft", "energy_above_hull_meV_per_atom": 344, "magnetic_order": "none"}, "notes_on_the_results": {"notes": ["Without the coupling, neither edge is a threefold level that lies clear of the other bands, so no split-off energy is given.", "Spins at the valence edge: the band's two branches lie within 1 meV of each other. Near Γ they have no splitting that is linear in k, or one with a coefficient under 0.05 eV Å.", "Spins at the conduction edge: the band's two branches lie within 1 meV of each other. Near Γ they have no splitting that is linear in k, or one with a coefficient under 0.05 eV Å."]}, "run_times": {"this_property": ["r²SCAN+SOC single point with band energies (18 atoms, 32 k-points, with a search for the band edges over many further k-points): 38 s on 16 vCPUs (AMD EPYC)."]}}